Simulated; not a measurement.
{"formula": "Mn3Co2", "space_group": "R-3m", "property": "altermagnetism and spin splitting", "method": {"name": "r²SCAN", "program": "dft", "known_error": "Its classing of a given order agreed with a second analysis for all 137 antiferromagnets in our tests, so it is as sure as the calculated order and structure."}, "notes": ["These values belong to the calculated collinear order, which may well not be the real one, and another order would have others.", "The remaining notes are on the crystal's structure and ground state.", "r²SCAN puts the magnetic metals Cr, Fe and Co too low in energy beside many of their compounds, so one that has been made can seem unstable, most of all where that element is among its competing phases.", "r²SCAN can give a metal moments that are too large, or that the real one lacks, and can choose the wrong order.", "r²SCAN's large moments on Mn made several metals' volumes over 5% too large in our tests."], "caution": "The crystal's structure or ground state is in some doubt; see the notes after the results.", "values": {"is_altermagnet": false, "largest_spin_moment_within_a_sphere_μB": 3.41}, "structure": {"cell": {"a": 4.126, "c": 12.548}, "sites": [["Mn", "3a", 0, 0, 0], ["Mn", "6c", 0, 0, 0.2037], ["Co", "6c", 0, 0, 0.4003]], "relaxed_in": "r²SCAN", "starting_structure": "a calculated one from the Alexandria database"}, "ground_state": {"method": "r²SCAN", "program": "dft", "energy_above_hull_meV_per_atom": 85, "magnetic_order": "antiferromagnetic"}, "notes_on_the_results": {"notes": ["In the calculated order, spins are parallel out to 2.47 Å, and opposed in all of the Co–Co pairs at 2.50 Å and in none of the Co–Mn2 pairs at 2.51 Å. An element's sites are numbered as they come in the structure. The real crystal's pattern can be another.", "It isn't an altermagnet, since a translation takes one spin's atoms to the other's, which makes the two spins' bands the same at every k-point. None of the orders that were searched is one.", "The remaining notes are on the crystal's structure and ground state.", "The crystal's relaxation moved far from the starting structure.", "The crystal's relaxation began in space group C2/m with 5 atoms in the primitive cell, and ended within 0.03 Å of the higher symmetry of space group R-3m.", "Against the structure on which the magnetic orders were first compared, the lowest one's relaxation strains the crystal by up to 2.6% and shifts atoms by up to 0.15 Å."]}}